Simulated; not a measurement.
{"material": "amorphous SiO₂/largely crystalline HfO₂ with an oxide layer of 75% Al and 25% Ac", "family": "dipole layers between amorphous silica and largely crystalline hafnia", "design": {"dopant": "Ac", "codopant": "Al", "share": 75}, "added_cations_1e14_per_cm2": {"Ac": 1.81, "Al": 5.44}, "method": "Learned potentials made this structure. NEP89 quenched the two films, and PET-MAD relaxed them, and then, with every mass set to 25 u, melted the middle of the stack at 5000 K, held it at 3200 K for 4.5 ps, cooled it to 1400 K in 9 ps and then to 100 K, and relaxed it. r²SCAN at 500 eV (PAW, Γ point, dipole correction) then relaxed it for up to 12 steps, towards 0.12 eV/Å. Atoms tagged 0 stayed where the potentials put them, and those tagged 2 moved as one body. The undoped stacks' and crystalline oxides' values were calculated beforehand in the DFT code, with the same PAW files. A threshold shift is the vacuum step of a blank, which is the same stack with a layer of HfO₂, less this stack's.", "check_against_measurements": "This method missed its check: for six elements, differences between mean shifts were 0.32 V off, where 0.25 was allowed and predicting no change gives 0.44. That supports a large change's direction, and not its size. The other quantities are unchecked. No measured shift was compared for Ac. Measured with Al alone, in other stacks: +40 mV for each 10¹⁴/cm² (Suarez-Segovia et al., IEEE Electron Device Letters), and +0.12 V for 0.56 nm of its oxide (Zheng et al., IEEE Transactions on Electron Devices, 2022).", "limits": "There is no silicon channel, gate metal or fixed charge, and the layer was put at the interface by hand. The potentials have no explicit long-range electrostatics. PET-MAD's energies favour large dipoles more than r²SCAN's do, so it probably exaggerates differences between layers. The slab's free faces can set its gap. The melt's height is fixed by an assumed volume for each oxide, which the added thickness mostly repeats.", "note": "This is one small glass. Its step scatters from glass to glass by 0.6 to 1.2 V, depending on the layer, so only the mean of many is a prediction. A state's shares are as the DFT code divides it among the atoms, and another division would give other shares.", "zero_of_the_shifts": "The blank only adds HfO₂ to HfO₂, which should shift nothing, yet its vacuum step lies 0.26 ± 0.05 V from that of the stack with no layer, for an unknown cause. So the zero of these shifts is unsure by about that much, and those from the blank were mostly more negative than the measured ones. This layer's mean shift is negative from the blank and positive from the stack with no layer, so the calculation doesn't show which way it moves a threshold.", "threshold_shift_of_all_cells_V": {"mean": -0.082, "standard_error": 0.082, "cells": 128, "mean_from_the_stack_with_no_layer": 0.183}, "r2SCAN": {"vacuum_step_hafnia_less_silica_eV": -2.421, "slab_gap_eV": 3.591, "highest_filled_state_shares": {"Si": 0.04, "O": 0.95, "Hf": 0.0, "Al": 0.01, "Ac": 0.0}, "lowest_empty_state_shares": {"Si": 0.0, "O": 0.39, "Hf": 0.61, "Al": 0.0, "Ac": 0.0}, "threshold_shift_V": 0.58, "largest_force_left_eV_per_angstrom": 0.117, "dopants": {"Ac": {"effective_coordination_number": 5.55, "oxygen_bond_angstrom": 2.579, "share_of_its_oxygens_on_Si": 0.73, "share_of_its_oxygens_on_Hf": 0.36}, "Al": {"effective_coordination_number": 4.09, "oxygen_bond_angstrom": 1.798, "share_of_its_oxygens_on_Si": 0.61, "share_of_its_oxygens_on_Hf": 0.43}}, "Si_O_Si_bridges": 39, "oxygens_on_one_Si": 18, "O_O_bonds": 0}, "structure_from_the_learned_potentials": {"cell_angstrom": [10.5, 10.5, 29.0], "elements": "Si O O O O Si Si O O O Si O Si O O Si Si O Si Si O O O O O O O Si O O Si O O O O O O O Si O Si Si O O Si O Si O O O O Si O O O O Si O O O Si O O Si O O Si O O Si Si Si O O O O Hf O O Hf Hf O O O O O Hf O O O O O Hf O O O Hf O O O O O O Hf O O Hf Hf Hf O O O O O Hf O O Hf Hf Hf O O Hf O O Hf O O O O Hf Hf O O Hf O Hf O Hf Hf O Hf Hf O O O Al O Al O O Ac O O Ac Al O Al Al Al O O O O", "tags": "11111010010010001101010101001101001111001001101010010010000111100101101111211121121112111212112221221111212212122111111222222121212211222212222211111111111111111111", "positions_angstrom": [[8.569, 5.658, 15.034], [6.166, 0.262, 11.814], [3.945, 8.346, 11.844], [9.612, 9.757, 11.746], [8.027, 4.232, 15.635], [1.683, 9.349, 5.991], [9.143, 6.841, 9.686], [3.358, 4.165, 8.587], [4.925, 0.256, 5.749], [8.311, 7.969, 10.368], [9.61, 0.079, 6.176], [5.833, 0.377, 8.216], [3.549, 2.173, 11.633], [0.012, 7.313, 8.868], [5.95, 8.423, 5.419], [5.747, 9.278, 8.486], [8.328, 1.518, 9.92], [2.463, 3.284, 12.065], [7.364, 8.308, 6.264], [4.516, 3.86, 15.391], [2.105, 6.207, 7.835], [0.638, 5.102, 12.823], [8.967, 1.576, 5.998], [9.217, 9.336, 14.42], [4.511, 8.769, 7.54], [5.675, 8.633, 10.009], [7.072, 8.589, 7.847], [4.584, 9.181, 5.946], [8.612, 5.268, 13.434], [3.408, 0.925, 12.741], [1.116, 0.447, 8.296], [5.446, 4.514, 14.118], [8.209, 4.13, 6.688], [3.106, 8.949, 5.268], [9.928, 7.421, 12.856], [3.105, 5.695, 12.977], [7.429, 2.44, 10.902], [5.05, 2.691, 11.902], [8.014, 2.541, 6.92], [8.266, 6.064, 8.588], [9.039, 8.79, 12.905], [0.682, 6.831, 7.463], [0.907, 7.991, 6.385], [0.998, 0.682, 12.408], [6.442, 1.851, 12.015], [1.533, 2.036, 8.281], [2.033, 0.386, 13.602], [8.243, 2.182, 8.492], [1.826, 5.246, 10.504], [2.145, 10.183, 7.303], [6.48, 2.259, 6.512], [0.16, 0.32, 11.099], [10.131, 0.107, 7.733], [10.202, 5.732, 6.807], [7.057, 2.124, 13.491], [7.892, 6.78, 6.094], [8.597, 5.654, 7.038], [3.987, 2.076, 7.321], [8.492, 9.428, 5.856], [9.504, 5.729, 10.852], [2.052, 4.837, 12.078], [3.842, 6.582, 9.667], [9.838, 1.586, 10.537], [5.31, 1.259, 6.953], [0.48, 10.253, 5.297], [3.417, 1.923, 10.018], [3.064, 2.584, 8.519], [1.106, 10.372, 9.84], [5.575, 6.378, 11.674], [2.675, 5.5, 9.154], [4.678, 7.399, 10.786], [9.761, 5.86, 12.419], [3.672, 0.262, 20.038], [3.32, 2.959, 14.91], [1.962, 9.294, 21.918], [2.462, 9.36, 13.993], [7.003, 9.478, 18.419], [5.822, 6.256, 17.535], [8.961, 9.294, 21.917], [3.805, 9.594, 18.18], [1.739, 6.53, 19.643], [3.712, 8.968, 23.731], [5.448, 0.46, 18.138], [2.367, 8.23, 18.813], [3.537, 2.837, 19.907], [1.958, 1.321, 21.717], [8.944, 8.337, 16.035], [0.192, 5.274, 20.197], [3.743, 5.703, 19.803], [5.461, 4.042, 21.917], [0.203, 2.668, 19.099], [8.962, 4.046, 21.92], [5.709, 6.62, 19.448], [7.842, 0.014, 9.833], [3.711, 1.275, 23.671], [0.21, 6.527, 23.681], [3.713, 10.407, 22.2], [10.451, 7.601, 19.308], [7.212, 6.526, 23.676], [1.962, 4.046, 21.915], [0.185, 0.188, 19.954], [3.861, 4.961, 16.377], [7.401, 0.135, 20.028], [5.363, 1.824, 19.677], [0.214, 3.716, 23.73], [6.848, 8.85, 16.471], [5.461, 7.821, 23.307], [0.21, 10.409, 22.201], [7.332, 3.567, 17.68], [7.21, 3.716, 23.732], [9.031, 4.767, 18.134], [0.21, 8.969, 23.73], [8.959, 1.322, 21.72], [1.644, 5.186, 18.14], [3.529, 4.202, 18.266], [2.563, 2.568, 17.603], [0.513, 8.52, 16.512], [8.94, 1.551, 19.525], [8.948, 6.212, 19.631], [8.961, 7.822, 23.307], [8.962, 6.573, 21.723], [3.713, 6.526, 23.679], [5.461, 2.57, 23.306], [5.459, 1.321, 21.72], [0.211, 1.276, 23.673], [1.972, 1.552, 19.47], [7.21, 8.967, 23.731], [4.126, 8.452, 16.538], [5.459, 6.569, 21.723], [0.525, 3.54, 16.224], [8.961, 2.57, 23.306], [1.96, 7.823, 23.31], [7.474, 6.822, 15.362], [7.156, 5.345, 20.101], [0.212, 5.161, 22.208], [5.462, 9.292, 21.914], [3.712, 5.159, 22.205], [7.212, 1.275, 23.677], [0.498, 9.288, 18.353], [7.212, 5.158, 22.205], [1.96, 6.573, 21.726], [1.962, 2.571, 23.302], [7.213, 10.409, 22.203], [3.711, 3.717, 23.73], [7.614, 7.67, 19.142], [1.567, 1.09, 14.945], [6.866, 3.421, 14.555], [8.34, 1.926, 17.619], [4.856, 5.948, 13.198], [5.853, 3.056, 15.992], [9.017, 9.594, 17.776], [2.166, 7.324, 15.198], [5.428, 3.519, 18.433], [2.008, 0.132, 17.987], [5.028, 9.489, 13.52], [1.879, 2.528, 15.865], [5.249, 8.544, 19.162], [0.21, 4.02, 17.842], [7.306, 9.299, 10.921], [5.744, 7.39, 16.13], [7.433, 8.724, 12.652], [7.307, 2.708, 19.744], [4.897, 7.159, 14.502], [9.868, 6.437, 15.6]]}, "structure_after_r2SCAN": {"cell_angstrom": [10.5, 10.5, 29.0], "elements": "Si O O O O Si Si O O O Si O Si O O Si Si O Si Si O O O O O O O Si O O Si O O O O O O O Si O Si Si O O Si O Si O O O O Si O O O O Si O O O Si O O Si O O Si O O Si Si Si O O O O Hf O O Hf Hf O O O O O Hf O O O O O Hf O O O Hf O O O O O O Hf O O Hf Hf Hf O O O O O Hf O O Hf Hf Hf O O Hf O O Hf O O O O Hf Hf O O Hf O Hf O Hf Hf O Hf Hf O O O Al O Al O O Ac O O Ac Al O Al Al Al O O O O", "tags": "11111010010010001101010101001101001111001001101010010010000111100101101111211121121112111212112221221111212212122111111222222121212211222212222211111111111111111111", "positions_angstrom": [[8.629, 5.682, 14.994], [6.139, 0.26, 11.769], [4.007, 8.281, 11.881], [9.67, 9.743, 11.706], [8.085, 4.249, 15.57], [1.683, 9.349, 5.991], [9.142, 6.848, 9.678], [3.358, 4.165, 8.587], [4.925, 0.256, 5.749], [8.303, 7.957, 10.384], [9.61, 0.079, 6.176], [5.833, 0.377, 8.216], [3.554, 2.179, 11.614], [0.012, 7.313, 8.868], [5.95, 8.423, 5.419], [5.747, 9.278, 8.486], [8.331, 1.5, 9.906], [2.458, 3.282, 12.048], [7.364, 8.308, 6.264], [4.575, 3.873, 15.282], [2.105, 6.207, 7.835], [0.68, 5.149, 12.831], [8.967, 1.576, 5.998], [9.258, 9.369, 14.37], [4.511, 8.769, 7.54], [5.678, 8.634, 10.001], [7.072, 8.589, 7.847], [4.584, 9.181, 5.946], [8.633, 5.294, 13.393], [3.397, 0.933, 12.709], [1.116, 0.447, 8.296], [5.514, 4.532, 14.034], [8.209, 4.13, 6.688], [3.106, 8.949, 5.268], [9.958, 7.438, 12.834], [3.159, 5.676, 12.947], [7.421, 2.419, 10.879], [5.05, 2.708, 11.888], [8.014, 2.541, 6.92], [8.266, 6.064, 8.588], [9.062, 8.808, 12.857], [0.682, 6.831, 7.463], [0.907, 7.991, 6.385], [0.975, 0.756, 12.396], [6.429, 1.839, 11.983], [1.533, 2.036, 8.281], [2.017, 0.407, 13.563], [8.243, 2.182, 8.492], [1.824, 5.256, 10.501], [2.145, 10.183, 7.303], [6.48, 2.259, 6.512], [0.178, 0.341, 11.078], [10.131, 0.107, 7.733], [10.202, 5.732, 6.807], [7.054, 2.094, 13.461], [7.892, 6.78, 6.094], [8.597, 5.654, 7.038], [3.987, 2.076, 7.321], [8.492, 9.428, 5.856], [9.539, 5.73, 10.83], [2.079, 4.841, 12.059], [3.843, 6.581, 9.661], [9.84, 1.593, 10.515], [5.31, 1.259, 6.953], [0.48, 10.253, 5.297], [3.428, 1.921, 10.007], [3.064, 2.584, 8.519], [1.131, 10.377, 9.836], [5.639, 6.333, 11.59], [2.675, 5.5, 9.154], [4.711, 7.382, 10.767], [9.794, 5.881, 12.39], [3.711, 0.359, 19.915], [3.391, 2.94, 14.83], [1.989, 9.416, 21.79], [2.43, 9.378, 13.936], [7.031, 9.59, 18.268], [5.781, 6.306, 17.456], [8.987, 9.416, 21.788], [3.832, 9.671, 18.035], [1.773, 6.628, 19.515], [3.739, 9.09, 23.602], [5.468, 0.557, 17.981], [2.402, 8.321, 18.69], [3.58, 2.931, 19.798], [1.985, 1.444, 21.588], [8.987, 8.375, 15.974], [0.22, 5.381, 20.068], [3.776, 5.798, 19.706], [5.488, 4.164, 21.788], [0.238, 2.768, 18.98], [8.989, 4.168, 21.792], [5.743, 6.742, 19.345], [7.865, -0.01, 9.823], [3.738, 1.397, 23.542], [0.237, 6.649, 23.553], [3.74, 10.529, 22.072], [10.49, 7.709, 19.217], [7.238, 6.648, 23.548], [1.989, 4.168, 21.787], [0.224, 0.292, 19.849], [3.897, 4.98, 16.246], [7.387, 0.251, 19.903], [5.408, 1.895, 19.541], [0.241, 3.838, 23.602], [6.868, 8.913, 16.351], [5.488, 7.944, 23.178], [0.237, 10.531, 22.073], [7.377, 3.636, 17.582], [7.237, 3.838, 23.604], [9.08, 4.858, 18.016], [0.237, 9.092, 23.601], [8.986, 1.444, 21.592], [1.688, 5.277, 18.021], [3.586, 4.297, 18.159], [2.603, 2.663, 17.512], [0.527, 8.56, 16.437], [8.988, 1.628, 19.396], [8.983, 6.317, 19.495], [8.987, 7.944, 23.179], [8.989, 6.695, 21.594], [3.74, 6.648, 23.55], [5.488, 2.692, 23.178], [5.486, 1.443, 21.592], [0.238, 1.398, 23.545], [2.015, 1.652, 19.344], [7.236, 9.089, 23.603], [4.186, 8.544, 16.416], [5.486, 6.691, 21.595], [0.576, 3.611, 16.116], [8.988, 2.693, 23.178], [1.987, 7.945, 23.182], [7.538, 6.828, 15.386], [7.196, 5.461, 19.984], [0.238, 5.283, 22.079], [5.489, 9.414, 21.786], [3.739, 5.282, 22.077], [7.239, 1.397, 23.549], [0.535, 9.378, 18.229], [7.239, 5.28, 22.076], [1.987, 6.695, 21.597], [1.988, 2.693, 23.174], [7.239, 10.531, 22.075], [3.738, 3.839, 23.602], [7.638, 7.761, 18.974], [1.587, 1.12, 14.917], [6.935, 3.441, 14.472], [8.374, 1.985, 17.506], [4.913, 5.98, 13.121], [5.908, 3.087, 15.912], [9.046, 9.696, 17.692], [2.158, 7.276, 15.055], [5.472, 3.584, 18.328], [2.043, 0.225, 17.869], [5.034, 9.556, 13.567], [1.919, 2.578, 15.779], [5.288, 8.657, 19.047], [0.257, 4.114, 17.725], [7.286, 9.298, 10.912], [5.778, 7.424, 16.044], [7.455, 8.752, 12.64], [7.374, 2.817, 19.635], [4.97, 7.154, 14.442], [9.935, 6.464, 15.53]]}, "run_times": ["melt and quench of 2 cells with the learned potential PET-MAD, 64 runs (164 atoms): 2,962 to 7,570 s each on 4 vCPUs (AMD EPYC).", "r²SCAN relaxation, 128 runs (164 atoms): 256 to 1,338 s each on 16 vCPUs (AMD EPYC, Intel Xeon).", "HSE06 single point, 4 runs (164 atoms): 573 to 1,251 s each on 16 vCPUs (AMD EPYC, Intel Xeon)."]}